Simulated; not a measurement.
{"formula": "InGaAl2S6", "space_group": "C2/c", "property": "relaxed structure and formation energy", "method": {"name": "r²SCAN", "program": "dft", "known_error": "On compounds other than oxides and halides in our tests, it missed measured formation enthalpies by 0.06 eV per atom and volumes by 1.6% on average. Its competing phases and elements may have used any of our builds. Put on one zero, their energies agreed within 0.13 meV per atom in nine of ten, but about one magnetic run in fifty ended in another state."}, "notes": ["The hull is built from a list of measured and predicted phases of these elements, in the same method. Most of those were relaxed by a learned potential and then loosely by DFT, which in a few left the potential's cell as it was.", "A label such as S1 counts that element's sites, in the structure's order.", "Our list of phases has no other structure of this formula, so none was compared.", "The gap in r²SCAN is typically 20 to 30% too narrow, by our tests."], "values": {"formation_energy_eV_per_atom": -0.925, "energy_above_hull_meV_per_atom": 101, "cohesive_energy_eV_per_atom": 3.94, "band_gap_eV": 1.84, "gap_is_direct": false, "least_direct_gap_eV": 2.03, "density_g_per_cm3": 3.08, "volume_Å3_per_atom": 23.21, "magnetic_order": "none", "dimensions_of_bonding": 3, "is_polar": false, "nearest_neighbours_Å": {"Al–S": 2.21, "Ga–S": 2.29, "In–S": 2.48}, "neighbours": {"In": "6 S (2 at 2.48, 2 at 2.62 and 2 at 3.02 Å)", "Ga": "4 S at 2.29 Å [GaS₄, with angles of 95, 105, 127 and 136°]", "Al": "4 S at 2.21 to 2.30 Å [AlS₄ tetrahedron, angles 97 to 117°]", "S1": "1 Al at 2.29 Å, 1 Ga at 2.29 Å (Al–S–Ga 123°) and 1 In at 2.62 Å", "S2": "1 Ga at 2.29 Å, 1 Al at 2.30 Å and 1 In at 2.48 Å", "S3": "2 Al at 2.21 and 2.22 Å (115° apart) and 1 In at 3.02 Å"}, "shortest_distances_of_other_pairs_Å": {"In–Ga": 3.38, "In–Al": 3.62, "Al–Al": 3.75}, "lowest_mixture_of_other_formulas": [{"formula": "GaAlS3", "space_group": "Pnma", "share_of_atoms": 0.5, "formation_energy_eV_per_atom": -1.036, "structure_is_by_analogy": true}, {"formula": "InAlS3", "space_group": "P6_1", "share_of_atoms": 0.5, "formation_energy_eV_per_atom": -1.016, "structure_is_from": "the Materials Project"}], "energy_above_that_mixture_meV_per_atom": 101}, "structure": {"cell": {"a": 13.056, "b": 11.873, "c": 6.667, "beta": 116.07}, "sites": [["In", "4e", 0, 0.2271, 0.25], ["Ga", "4e", 0, 0.8191, 0.25], ["Al", "8f", 0.2023, 0.428, 0.2238], ["S", "8f", 0.104, 0.0941, 0.593], ["S", "8f", 0.1336, 0.2528, 0.0793], ["S", "8f", 0.1445, 0.4275, 0.4915]], "relaxed_in": "r²SCAN", "before_relaxation": {"source": "a calculated one from the Alexandria database", "space_group": "C2/c", "cell": {"a": 13, "b": 12.652, "c": 6.685, "beta": 116.7}, "sites": [["In", "4e", 0, 0.2211, 0.25], ["Ga", "4e", 0, 0.8062, 0.25], ["Al", "8f", 0.2037, 0.4299, 0.2293], ["S", "8f", 0.0989, 0.0998, 0.5946], ["S", "8f", 0.1342, 0.2627, 0.0862], ["S", "8f", 0.1507, 0.4315, 0.5034]]}}, "notes_on_the_results": {"notes": ["DFT reaches this structure both by itself and after a learned potential has taken the relaxation's first steps. No distortion of lower symmetry was looked for, except any that an order of spins or orbitals brings, so the crystal may be unstable against one.", "Through its 6 S, In shares edges with 2 Ga and 2 Al, and corners with 4 Al. Through its 4 S, Ga shares edges with 2 In, and corners with 4 Al. Through its 4 S, Al shares an edge with 1 In, and corners with 2 In, 2 Ga and 2 Al (Al–S–Al 115°).", "The formation energy is relative to tetragonal In, α-Ga, fcc Al and orthorhombic S₈.", "No moments survive from a start with parallel spins.", "The band gap is indirect, from the zone-boundary point k = (0, 1, 0) to Γ. The least direct gap lies at Γ. Here k is in the reciprocal axes of the conventional cell."]}, "run_times": {"relaxation_and_ground_state": ["The learned potential PET-MAD, first guess at the structure, which DFT may not use (20 atoms): 12 s on 4 vCPUs (AMD EPYC).", "r²SCAN single point, 2 runs (20 atoms, spin-polarised): 15 s (18 k-points) and 20 s (24 k-points) on 4 vCPUs (AMD EPYC).", "r²SCAN single point (20 atoms, 90 k-points): 7 s on 16 vCPUs (AMD EPYC).", "r²SCAN relaxation, 3 runs (20 atoms): from 7 s (18 k-points, 2 steps) to 15 s (24 k-points, 10 steps) on 16 vCPUs (AMD EPYC), summing to 33 s.", "r²SCAN single point with band energies, 2 runs (20 atoms, 24 k-points): 8 s (bands at 20 k-points) and 13 s (bands at 67 k-points) on 16 vCPUs (AMD EPYC).", "Together these used 19 vCPU-minutes."]}}